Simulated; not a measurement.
{"formula": "Rb4InU3O12", "space_group": "I4/mmm", "property": "band gap", "method": {"name": "HSE06, without phonons or spin–orbit coupling", "program": "dft", "known_error": "We have no test on such magnets, and in our tests on four magnetic dioxides of actinides HSE06 missed the measured gap by 0.3 eV on average."}, "notes": ["Whether the gap is direct is left open, since the calculated cell is nearly 4 copies of a smaller one, whose bands it folds together.", "Spin–orbit coupling, which is left out, splits a partly filled f shell, and may change this gap markedly.", "The remaining notes are on the crystal's structure and ground state.", "The ground state's moments on uranium are the spins alone, without the orbital moments that spin–orbit coupling brings. The real moments on uranium, and their order, may be quite different, or they may vanish.", "r²SCAN+U can choose the wrong magnetic order, or give one to a crystal that really has none.", "With a U, an order of the f orbitals can distort a crystal far more than it really does."], "caution": "The crystal's structure or ground state is in some doubt; see the notes after the results.", "structure": {"cell": {"a": 8.597, "c": 8.556}, "sites": [["Rb", "8f", 0.25, 0.25, 0.25], ["In", "2a", 0, 0, 0], ["U", "2b", 0, 0, 0.5], ["U", "4c", 0, 0.5, 0], ["O", "4d", 0, 0.5, 0.25], ["O", "4e", 0, 0, 0.2557], ["O", "8i", 0.265, 0, 0], ["O", "8j", 0.2444, 0.5, 0]], "relaxed_in": "r²SCAN+U (U = 1 eV on uranium)", "starting_structure": "a calculated one from the Alexandria database"}, "values": {"band_gap_eV": 2.81, "gap_type": null, "least_direct_gap_eV": null, "band_gap_with_spin_orbit_eV": null, "sizes_of_the_largest_moments_within_atomic_spheres_μB": {"U": 0.87}}, "ground_state": {"method": "r²SCAN+U", "program": "dft", "energy_above_hull_meV_per_atom": 25, "band_gap_eV": 1.39, "band_gap_with_spin_orbit_eV": 1.08, "magnetic_order": "ferromagnetic", "kind_of_order_is_decided_in_this_method": false}, "notes_on_the_results": {"notes": ["HSE06 with spin–orbit coupling isn't set up here for magnets. The change that the coupling makes in r²SCAN+U would leave a gap of 2.51 eV, but what it does to this partly filled shell there needn't hold in HSE06.", "The remaining notes are on the crystal's structure and ground state.", "The crystal's structure is within 0.1 Å of space group Im-3m.", "The crystal's relaxation began in space group Im-3m with 20 atoms in the primitive cell, and didn't keep that symmetry.", "The magnetic order is undecided, since the lowest states are too close to rank with confidence. The spins lie 7.4 Å or more apart and hardly couple, so they would be paramagnetic at all but the lowest temperatures."]}, "run_times": {"this_property": ["HSE06 single point with band energies, 2 runs (20 atoms, 3×3×3 k-mesh, bands at 4 k-points, spin-polarised): 3.8 min each on 16 vCPUs (Intel Xeon).", "PBEsol+U single point, 2 runs (20 atoms, 2×2×2 k-mesh, spin-polarised): 19 to 20 s each on 4 vCPUs (Intel Xeon).", "PBEsol+U search for the lowest filling of the orbitals (20 atoms, 2×2×2 k-mesh, spin-polarised, light settings): 2.9 min on 4 vCPUs (Intel Xeon).", "Together these used 2.3 vCPU-hours."]}}